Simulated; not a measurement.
{"formula": "LaY2Ag6", "space_group": "P6/mmm", "property": "Bader charges", "method": {"name": "r²SCAN, with Bader's analysis of the density", "program": "our DFT code", "known_error": "In our tests on over 100 crystals, our DFT code's and VASP's mean charges of an element differed by 0.01 e in the median, and by about 0.3 e at most, in perchlorates, where our DFT code's match a calculation with all the electrons."}, "notes": ["A Bader charge is not an oxidation state: in a salt it's usually smaller, and in an alloy it also counts how the atoms share the space.", "Our own script averages the atoms' charges, and gives any maximum of the density on a bond between two like atoms of a non-metal or metalloid to those atoms.", "Electrons between the atoms, as in an electride, count as an atom's unless the density has a maximum there."], "structure": {"cell": {"a": 8.222, "c": 3.512}, "sites": [["La", "1a", 0, 0, 0], ["Y", "2c", "1/3", "2/3", 0], ["Ag", "6k", 0.3363, 0, 0.5]], "relaxed_in": "r²SCAN", "starting_structure": "a calculated one from the Alexandria database"}, "values": {"mean_charges_e": {"La": 1.4, "Y": 1.68, "Ag": -0.79}, "mean_basin_volumes_Å3": {"La": 22.6, "Y": 17.2, "Ag": 24.8}}, "ground_state": {"method": "r²SCAN", "program": "our DFT code", "energy_above_hull_meV_per_atom": 53, "magnetic_order": "none"}, "run_times": {"this_property": ["Our DFT code, r²SCAN single point with Bader charges (9 atoms, 504 k-points): 23 s on 4 vCPUs (AMD EPYC)."]}}